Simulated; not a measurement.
{"formula": "VSbF10", "space_group": "P-1", "property": "band gap under pressure", "method": {"name": "r²SCAN+rVV10, from cells of slightly less and more volume with the shape and atoms relaxed, at 0 K", "program": "dft", "known_error": "In our tests of r²SCAN on nine mostly stiff crystals without moments, the gap's dE/d ln V was on average 1.0 eV from the measured one and its dE/dP 7 meV per GPa, though a soft crystal's error per GPa can be many times that."}, "notes": ["Its molecules, chains or layers are only weakly bound to one another, so the modulus, and any slope per GPa, is rough.", "The slopes leave out spin–orbit coupling, which can change them.", "The remaining notes are on the crystal's structure and ground state.", "The gap of a halide in r²SCAN+rVV10 is typically 25 to 35% too narrow, by our tests."], "caution": "The crystal's structure or ground state is in some doubt; see the notes after the results.", "structure": {"cell": {"a": 5.493, "b": 7.071, "c": 9.345, "alpha": 84.1, "beta": 73.52, "gamma": 80.49}, "sites": [["V", "2i", 0.1543, 0.3897, 0.2385], ["Sb", "2i", 0.4564, 0.2426, 0.6972], ["F", "2i", -0.0107, 0.2687, 0.162], ["F", "2i", 0.0909, 0.2804, 0.4141], ["F", "2i", 0.1622, 0.5928, 0.1208], ["F", "2i", 0.2202, 0.0709, 0.7391], ["F", "2i", 0.1941, 0.4514, 0.6556], ["F", "2i", 0.276, 0.9357, 0.2644], ["F", "2i", 0.3155, 0.5578, 0.3474], ["F", "2i", 0.3511, 0.3269, 0.892], ["F", "2i", 0.455, 0.2809, 0.1666], ["F", "2i", 0.4407, 0.7886, 0.5079]], "relaxed_in": "r²SCAN+rVV10", "starting_structure": "a guess, made by putting other elements into another crystal's structure, and relaxing or resizing it with learned potentials"}, "values": {"gap_slope_with_pressure_meV_per_GPa": 77.1, "gap_slope_with_log_volume_eV": -1.07, "least_direct_gap_slope_with_log_volume_eV": -1.05, "hydrostatic_bulk_modulus_GPa": 13.9}, "ground_state": {"method": "r²SCAN+rVV10", "program": "dft", "energy_above_hull_meV_per_atom": 0, "band_gap_eV": 3.01, "band_gap_with_spin_orbit_eV": 3.01, "magnetic_order": "none"}, "notes_on_the_results": {"notes": ["With 2% less and more volume (steps of 0.02 in ln V), and the shape and atoms relaxed, the pressure changes by +0.30 and −0.25 GPa, which is a bulk modulus of 13.9 GPa. Each 1% of volume changes a by 0.20%, b by 0.30% and c by 0.39%, and the angles too.", "The r²SCAN+rVV10 gap changes by +23 meV when squeezed and by −20 meV when stretched, so dE/d ln V is −1.07 eV and dE/dP is 77.1 meV per GPa.", "The least direct gap changes by +22 meV when squeezed and by −20 meV when stretched, so its dE/d ln V is −1.05 eV and its dE/dP is 75.2 meV per GPa.", "The remaining notes are on the crystal's structure and ground state.", "The crystal's relaxation moved far from the starting structure."]}, "run_times": {"this_property": ["r²SCAN+rVV10 relaxation in a fixed cell, 11 runs (24 atoms, 120 k-points): from 20 s (1 step) to 62 s (7 steps) on 16 vCPUs (AMD EPYC), summing to 7.8 min.", "r²SCAN+rVV10 single point with band energies, 3 runs (24 atoms, 32 k-points, bands at 68 k-points): 9 to 16 s each on 16 vCPUs (AMD EPYC), summing to 37 s.", "Together these used 2.2 vCPU-hours."]}}